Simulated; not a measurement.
{"step": "SiHCl* → SiCl* + H*", "face": "Rh(100)", "about": "Part of a network of reactions for the thermal atomic layer deposition of Rh on itself. The slab was cut from the crystal at rev-vdW-DF2's lattice (a = 3.811 Å), and is 7.6 Å thick, with its lowest 60% of atoms held. In rev-vdW-DF2 its surface energy is 14% above that of the lowest face that was tried, (111). In rev-vdW-DF2's tests of this slab with Cl, CO and an adatom, a finer k-mesh than the energies' moved an energy of adsorption by up to 0.01 eV (0.6%), a wider cell (where the site was the same) by 0.007 eV (0.4%), and more held layers by 0.02 eV (1.1%), where the percentages are of those energies' mean size.", "method": "Plane-wave PAW DFT in our DFT code. rev-vdW-DF2 made the structures and vibrations, from starts that learned potentials proposed, and r²SCAN+rVV10, optB88-vdW and RPBE are single points on those structures. optB88-vdW is close kin to rev-vdW-DF2, so their agreement shows little, and RPBE has no dispersion, so it binds large fragments too weakly. A star marks what is adsorbed. Each fragment is alone in its cell on a clean face, where a film that grows is crowded and rough. Energies are electronic, with no zero-point energy unless they say so. The slab is Rh80, with its lowest 48 atoms held, in a cell of 1.16 nm² by 25 Å, with a dipole correction. Its k-mesh is 2×2 shifted for structures and 3×3 for energies, which are extrapolated from a Gaussian smearing of 0.2 eV. Each energy had a search for lower electronic states. rev-vdW-DF2's also tested for a magnet, and the other methods have spin only where it found one. Wavenumbers are with the slab held still, so by the reduced mass the stretch of a bond to one of its atoms is too low, by up to about half where that atom is much the lighter. Reactants and products are each at their lowest found, and apart, from runs that aren't among those timed here. Atoms count as bonded within 1.22 times the sum of their covalent radii plus 0.1 Å, and hollows of different stacking aren't told apart.", "search": "The learned potential PET-MAD began 18 scans and 40 guesses with the bonds half made, and refined the lowest. Another learned potential climbed from 32 copies of the lowest tops. DFT tried 2 of the lowest paths, and a lower one may exist. Moves between sites and conformers are taken to be faster than the step. One calculator jumped between all these structures, which is the likely cause of any warning on its trajectory's energy.", "known_errors": ["Against 15 barriers of small molecules on Ru, Rh, Ir and NiAl, derived from measurements (three are those of functionals that match molecular beams, one of them RPBE), the mean absolute error was 0.41 eV (46% of the mean size) in rev-vdW-DF2, 0.50 (55%) in r²SCAN+rVV10, 0.35 (39%) in optB88-vdW and 0.16 (18%) in RPBE. On average rev-vdW-DF2 put the 7 from the gas 0.56 eV (77%) too low, the 5 splittings on the surface 0.29 eV (31%) too low and the 3 recombinations 0.28 eV (22%) too high. In rev-vdW-DF2, 29 differences between them of over 0.2 eV (0.87 on average) were 58% off, and 86% had the right sign. So rev-vdW-DF2 missed our pass mark (0.2 eV and 25%, with differences under 50% off and 85% right in sign). RPBE met it. Trends between faces are barely tested. No measured case had a halogen, a precursor or a large ligand, or was on Mo or a silicide.", "A random 162 steps were searched again on PET-MAD alone, about three times as hard and from another seed. In rev-vdW-DF2 its top was over 0.1 eV lower (about 14% of a typical barrier) in 24, and that much higher in 11. Only 10 of the lower ones were converged saddles that lead to the products, and those were at most 0.5 eV lower.", "As a test of the program alone, VASP made r²SCAN+rVV10 single points on the same structures for 1099 steps of smaller fragments without spin. Its barriers differed from our DFT code's by a mean 0.004 eV (0.6% of their mean size), and by at most 0.03."], "outcome": "The top is a saddle that was converged on DFT's forces, with a negative curvature along its mode. DFT relaxations from its two sides gave the structures before and after it. Those could stop at 0.05 eV/Å, so either may be a shelf and no true minimum. The saddle's mode hardly changes the reacting Si–H distance, so it's mainly another motion, such as a turn, a slide or an approach to the slab.", "top_above_the_reactants_eV": {"rev-vdW-DF2": 0.3, "r²SCAN+rVV10": 0.37, "optB88-vdW": 0.25, "RPBE": 0.04, "range": "0.33 eV, 138% of their mean size (0.12 eV without RPBE)"}, "reaction_energy_eV": {"rev-vdW-DF2": -1.23, "r²SCAN+rVV10": -1.34, "optB88-vdW": -1.17, "RPBE": -1.44, "range": "0.27 eV, 21% of their mean size (0.17 eV without RPBE)", "signs": "agree"}, "rates": {"about": "By transition-state theory, at kT/h over the highest in free energy of the top and the two sides, with no tunnelling, diffusion or count of equivalent paths. Where two fragments meet, a constant is per site, and is to be multiplied by both coverages. The adsorbate's atoms vibrate harmonically on a rigid slab, with imaginary modes and those under 50 cm⁻¹ raised to that, which understates the entropy of what is loosely bound.", "°C": [200, 300, 400], "forward": {"rev-vdW-DF2_zero_point_change_to_the_top_eV": 0.0, "rev-vdW-DF2_prefactor_over_the_top_at_300_°C_per_s": "3.6e+12", "log10_rate_constant_per_s": {"rev-vdW-DF2": [9.4, 9.9, 10.3], "r²SCAN+rVV10": [8.6, 9.3, 9.8], "optB88-vdW": [9.9, 10.4, 10.7], "RPBE": [12.1, 12.2, 12.3], "range": [3.5, 2.9, 2.5], "range_without_RPBE": [1.3, 1.1, 0.9]}}, "backward": {"rev-vdW-DF2_zero_point_change_to_the_top_eV": 0.03, "rev-vdW-DF2_prefactor_over_the_top_at_300_°C_per_s": "3.3e+12", "log10_rate_constant_per_s": {"rev-vdW-DF2": [-4.2, -1.3, 0.8], "r²SCAN+rVV10": [-6.0, -2.8, -0.5], "optB88-vdW": [-2.9, -0.2, 1.7], "RPBE": [-3.6, -0.8, 1.2], "range": [3.1, 2.6, 2.2], "range_without_RPBE": [3.1, 2.6, 2.2]}}}, "in_rev-vdW-DF2": {"apart": {"SiHCl*": "Si to 2 Rh; Cl to 2 Rh", "H*": "H to 2 Rh", "SiCl*": "Si to 4 Rh"}, "along_the_path": {"before": {"eV_against_the_top_on_the_structures_mesh": -0.32, "parting_Si1–H2_Å": 1.5, "bonded": "Si to 2 Rh; Cl to 2 Rh"}, "top": {"eV_against_the_top_on_the_structures_mesh": 0.0, "parting_Si1–H2_Å": 1.5, "bonded": "Si to 2 Rh"}, "after": {"eV_against_the_top_on_the_structures_mesh": -1.45, "parting_Si1–H2_Å": 2.98, "bonded": "Si to 4 Rh; H to 2 Rh"}}, "at_the_top": {"bonds_to_the_slab_Å": {"Si1–Rh(s)": [2.32, 2.32]}, "own_bonds_Å": {"Si1–H2": 1.5, "Si1–Cl3": 2.1}, "bader_charge_e": 0.47, "bader_charges_e": {"Si1": 1.81, "H2": -0.62, "Cl3": -0.72}, "work_function_eV": {"clean": 5.37, "with_it": 5.5}, "d_band_centre_of_the_bonded_atoms_when_clean_eV": -1.7, "largest_move_of_a_slab_atom_Å": 0.03, "wavenumbers_cm-1": "33i 46 86 208 309 453 475 716 2089", "structure_Å": "Si1 0.00 0.00 1.88; H2 0.00 -1.18 2.81; Cl3 -0.02 1.62 3.22; Rh(s) -1.36 0.33 0.02; Rh(s) 1.36 0.33 0.03"}}, "run_times": ["a search for a fragment's poses with the learned potential PET-MAD (83 atoms): 179 s on 16 vCPUs (AMD EPYC).", "a search for a step's saddles with the learned potential PET-MAD (83 atoms): 744 s on 16 vCPUs (AMD EPYC).", "rev-vdW-DF2 search for a saddle and its ends in our DFT code, with the learned potential PET-MAD choosing the steps (83 atoms): 2,946 s on 16 vCPUs (Intel Xeon).", "rev-vdW-DF2 relaxation of a slab in our DFT code (80 atoms): 67 s on 16 vCPUs (Intel Xeon).", "rev-vdW-DF2 single point on a slab in our DFT code, with a search for lower electronic states, 3 runs (80 to 83 atoms): 36 to 509 s each on 16 vCPUs (AMD EPYC).", "r²SCAN+rVV10 single point on a slab in our DFT code, with a search for lower electronic states, 2 runs (80 to 83 atoms): 157 to 231 s each on 16 vCPUs (AMD EPYC).", "optB88-vdW single point on a slab in our DFT code, with a search for lower electronic states, 2 runs (80 to 83 atoms): 59 to 129 s each on 16 vCPUs (AMD EPYC, Intel Xeon).", "RPBE single point on a slab in our DFT code, with a search for lower electronic states, 2 runs (80 to 83 atoms): 101 to 153 s each on 16 vCPUs (Intel Xeon).", "searches for saddles and their ends with a learned potential, and not DFT (83 atoms): 31 s on one shared H100.", "rev-vdW-DF2 force constants of an adsorbate by finite differences in our DFT code (83 atoms): 1,722 s on 16 vCPUs (Intel Xeon)."]}